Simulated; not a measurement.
{"formula": "CuHgPu2O8", "space_group": "P2/m", "property": "magnetic ordering temperature, exchange couplings and magnons", "method": {"name": "r²SCAN+U (U = 1 eV on Pu) fit to collinear orders' energies, with a classical Monte Carlo", "program": "The DFT code and UppASD 6.0.2", "known_error": "Our tests had too few crystals with such spins to give its error."}, "notes": ["The Curie–Weiss temperature is much rougher than an ordering temperature, and can have the wrong sign where couplings compete.", "With a U the couplings and magnons may still be too strong. Classical spins order too low, which can hide that in the temperature.", "The remaining notes are on the crystal's structure and ground state.", "r²SCAN binds monovalent Cu in oxides too weakly against divalent Cu and the metal, by about 0.1 eV for each Cu atom in our test against measurement. So it makes Cu₂O unstable against CuO and Cu, though the real one is stable.", "An order of f orbitals can distort a crystal far more here than it really does.", "r²SCAN+U can choose the wrong magnetic order, or give one to a crystal that really has none."], "caution": "The crystal's structure or ground state is in some doubt; see the notes after the results.", "structure": {"cell": {"a": 4.698, "b": 7.287, "c": 4.76, "beta": 93.62}, "sites": [["Cu", "1a", 0, 0, 0], ["Hg", "1b", 0, 0.5, 0], ["Pu", "2l", 0.5, 0.2391, 0.5], ["O", "2m", 0.303, 0, 0.2738], ["O", "2n", 0.3252, 0.5, 0.2944], ["O", "4o", 0.223, 0.2264, 0.7534]], "relaxed_in": "r²SCAN+U (U = 1 eV on Pu)", "starting_structure": "a calculated one from the Alexandria database"}, "values": {"neel_temperature_K": null}, "ground_state": {"method": "r²SCAN+U", "program": "dft", "energy_above_hull_meV_per_atom": 148, "magnetic_order": "antiferromagnetic"}, "notes_on_the_results": {"notes": ["Because of the f moments of Pu, none of the figures below is given as a value.", "The couplings are from the energies of collinear orders, with the relaxed crystal held. 25 runs were made, in cells of up to 48 atoms, of which 3 are left out, for moments that changed their sizes or directions. The k-meshes have 27 to 54 points.", "They are fitted to E = −Σ J e·e over pairs of unit vectors, so a positive J favours parallel spins. There are 7 couplings, out to 4.8 Å, which take in those of longer bonds. The fit has no separate term for one bond within that reach, at 4.76 Å, so its coupling is either missing or taken in by others. The fit misses the energies by 0.31 meV per spin, where those energies span 28 meV per spin. So large a misfit could hide weak couplings that matter, so the results are rough. The spins are Cu 1.0 and Pu 2.0 μB, by the orders' net moments. Spin–orbit coupling is left out, and the functional describes the f moments of Pu badly, so what follows may be far from the truth.", "The chief couplings in meV, each with the first atom's number of such neighbours and how their spins lie: Pu–Pu +11.7 (1 at 3.48 Å, parallel), +8.9 (1 at 3.80 Å, parallel), +0.6 (2 at 4.70 Å, opposed); Cu–Pu −4.4 (4 at 3.68 Å, opposed), +5.6 (4 at 3.86 Å, parallel); Cu–Cu +1.4 (2 at 4.70 Å, opposed), −2.1 (2 at 4.76 Å, opposed).", "All of one atom's couplings add up to: Cu +41.4, Pu +39.3 meV. In such a sum each counts as positive where it favours this order. In the model, parallel spins lie 11 meV per spin above this order, with the structure held.", "In the model this order is stable against every small turn, so no spiral, canting or other order lies lower.", "In a classical Monte Carlo (UppASD) it orders at 104 K, against 155 K in mean field. The Curie–Weiss temperature is +83 K for these classical spins.", "Magnons, by UppASD's linear spin-wave theory without anisotropy: their band is 92 meV wide, and long waves travel at 7.8 km/s in the fastest direction and 5.2 in the slowest.", "With the same couplings, quantum spins that all had one S would have mean-field and Curie–Weiss temperatures (S + 1)/S times as large as these classical ones. But the model's moments differ in size, and if the real spins do too, no such factor holds.", "The remaining notes are on the crystal's structure and ground state.", "The crystal's relaxation began in space group Cmmm with 12 atoms in the primitive cell, and didn't keep that symmetry.", "The ground state's moments on plutonium are the spins alone, without the orbital moments that spin–orbit coupling brings. The real moments on plutonium, and their order, may be quite different, or they may vanish.", "The crystal has moments on Cu, which has no U, and in our tests on such compounds the gap in r²SCAN+U was typically a third of HSE06's."]}, "run_times": {"this_property": ["r²SCAN+U single point, 25 runs (spin-polarised): from 16 s (24 atoms, 54 k-points) to 5.2 min (48 atoms, 3×3×3 k-mesh) on 16 vCPUs, summing to 60 min.", "UppASD, classical Heisenberg Monte Carlo temperature scan with the model's ground state and spin waves (6 spins and 28 couplings per cell, supercells of some thousands of spins): 19 s on 16 vCPUs (AMD EPYC).", "Together these used 16 vCPU-hours."]}}